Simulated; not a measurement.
{"formula": "Bi2GeTe4", "space_group": "R-3m", "property": "Raman spectrum", "method": {"name": "harmonic modes at Γ, from force constants by displacements in r²SCAN+rVV10, and Born charges and Raman tensors by perturbation theory in r²SCAN, with Placzek's formula for a powder's areas at 532 nm and 300 K, off resonance", "program": "The DFT code, with our own scripts for the modes, their symmetries and their areas", "known_error": "In our tests on 40 insulators, half of 110 measured Raman lines were met within 1.4%, and nine in ten within 7%; the line of largest area was the one that is measured strongest in 8 of 10 crystals (whose spectra we took from memory), and no efficiency was set against a measured one."}, "notes": ["Strongest means of largest area. Widths aren't calculated, and a narrow line may stand taller.", "Only a few kinds of bond are examined in naming a mode's motion, so it may also stretch others.", "The vibrations are calculated without spin–orbit coupling, which can shift them with such heavy atoms.", "The remaining notes are on the crystal's structure and ground state.", "Without spin–orbit coupling, the gap in r²SCAN+rVV10 of a compound of Pb, Bi or Po can be far wider than the real one, as it is in PbTe and Bi₂Te₃.", "With spin–orbit coupling a gap in r²SCAN+rVV10 is usually too narrow, so it needn't be nearer the real one than the gap without."], "caution": "Some of these results are doubtful; see the notes after them.", "values": {"lines_allowed_by_symmetry": 6, "strongest_line_cm-1": 107, "strongest_line_percent_of_area": 44, "strongest_line_efficiency_1e-9_per_cm_per_sr": 450000, "total_efficiency_1e-9_per_cm_per_sr": 1000000, "lines": [{"frequency_cm-1": 30, "symmetry": "Eg", "area_percent_of_strongest": null, "kinetic_energy_and_motion": "Bi 71%, Te 29%"}, {"frequency_cm-1": 47, "symmetry": "A1g", "area_percent_of_strongest": null, "kinetic_energy_and_motion": "Bi 55%, Te 45%"}, {"frequency_cm-1": 99, "symmetry": "Eg", "area_percent_of_strongest": 38, "kinetic_energy_and_motion": "Te 84%, Bi 16%; stretches Bi–Te"}, {"frequency_cm-1": 107, "symmetry": "Eg", "area_percent_of_strongest": 100, "kinetic_energy_and_motion": "Te 87%"}, {"frequency_cm-1": 117, "symmetry": "A1g", "area_percent_of_strongest": 22, "kinetic_energy_and_motion": "Te 100%"}, {"frequency_cm-1": 149, "symmetry": "A1g", "area_percent_of_strongest": 67, "kinetic_energy_and_motion": "Te 55%, Bi 45%; stretches Bi–Te"}], "optical_modes_by_where_symmetry_allows_them": {"Raman": "3A1g + 3Eg", "infrared": "3A2u + 3Eu"}, "mean_electronic_permittivity": 29.39}, "structure": {"cell": {"a": 4.335, "c": 41.922}, "sites": [["Bi", "6c", 0, 0, 0.4225], ["Ge", "3a", 0, 0, 0], ["Te", "6c", 0, 0, 0.1308], ["Te", "6c", 0, 0, 0.294]], "relaxed_in": "r²SCAN+rVV10", "starting_structure": "a calculated one from the Materials Project"}, "ground_state": {"method": "r²SCAN+rVV10", "program": "dft", "energy_above_hull_meV_per_atom": 22, "magnetic_order": "none"}, "notes_on_the_results": {"notes": ["Its lines under 50 cm⁻¹ aren't counted among the strongest, in the shares or in the efficiencies. They lie close to the laser's own line, and their areas go nearly as the inverse square of an unsure frequency. As calculated, and in percent of the strongest line above 50 cm⁻¹, those areas are 12 at 30 and 100 at 47 cm⁻¹.", "The line at 149 cm⁻¹ is 67% as strong as the strongest, so the calculation's error could make them change places.", "With a least direct gap of only 0.87 eV in r²SCAN+rVV10, the Raman strengths are rough, and in our test a gap of 1.2 eV gave ZnO the wrong strongest line. They grow fast as a gap narrows, so any error in the gap shows in them, and a laser of 2.33 eV that is near the real gap, or above it, gives other strengths, by resonance.", "A separate calculation of its harmonic spectrum, by frozen waves, found no imaginary mode at its own wavevectors."]}, "run_times": {"this_property": ["r²SCAN+rVV10 finite-difference Γ-point phonons with their ground state, 2 runs (7 atoms): 31 s (98 k-points) and 82 s (432 k-points) on 16 vCPUs (AMD EPYC).", "r²SCAN DFPT permittivity and Born charges with their ground state (7 atoms, 98 k-points, 784-point k-mesh for the density and further k-points of its own for the field's response): 2.7 min on 16 vCPUs (AMD EPYC).", "r²SCAN DFPT Raman tensors and χ⁽²⁾ with their ground state (7 atoms, 49 k-points, 392-point k-mesh for the density and further k-points of its own for the field's response): 11 min on 16 vCPUs (AMD EPYC).", "Together these used 4.0 vCPU-hours."]}}